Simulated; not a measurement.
{"formula": "PdSiTe4", "space_group": "C2/m", "property": "orbital make-up of the electronic states", "method": {"name": "r²SCAN+rVV10, with Löwdin's projections of the states", "program": "our DFT code", "known_error": "In our tests on 61 crystals, our DFT code and VASP agreed within 0.05 eV on a centre and 1 point on a share nine times in ten, but another choice of orbitals often changes a share by 10 to 60% of itself, and typically moves a centre by 0.1 eV, or by 0.3 for an early metal's d and 0.7 for a metal's p."}, "notes": ["Our DFT code projects the states on free atoms' orbitals, made orthogonal by Löwdin's method, and our own script averages over energy, so counts and shares are approximate.", "A shell's centre is the mean energy of the middle 80% of its filled states, over all its element's atoms, and its marks are the means around their 10% and 90% points. Its count includes its share of the bonds, so a formally empty shell has one too.", "Energies are from the Fermi level, and states are counted down to −12 eV, or −17 for Si 3p, Te 5s and Te 5p. A shell may have gaps between its marks, so its centre is a mean and needn't be a level. Weight in a distant band can pull a mark far out, and the centre too.", "Densities of states are of both spins, and are converged to about 5%, except beside narrow peaks and in dips. Those at the Fermi level are averaged over about 0.1 eV, so beside a steep edge they take in its tail.", "The rest of the states lies in shells that aren't named, such as most elements' outer s, or in no orbital, as between the atoms. Most metals' empty p shells aren't projected on, so their neighbours' counts and shares take in part of that weight.", "These states are calculated without spin–orbit coupling, which would split Te 5p."], "values": {"filled_shells": {"Pd 4d": {"electrons_per_atom": 9.1, "centre_eV": -4.24, "lower_mark_eV": -5.6, "upper_mark_eV": -2.7}, "Si 3p": {"electrons_per_atom": 2.6, "centre_eV": null, "lower_mark_eV": null, "upper_mark_eV": -2.0}, "Te 5s": {"electrons_per_atom": 1.8, "centre_eV": -11.5, "lower_mark_eV": -13.1, "upper_mark_eV": -6.2}, "Te 5p": {"electrons_per_atom": 4.1, "centre_eV": -3.19, "lower_mark_eV": -6.2, "upper_mark_eV": -0.9}}, "states_at_the_fermi_level_per_eV_per_atom": 0.16, "mean_states_per_eV_per_atom_in_ranges_from_the_fermi_level": {"−1.5 to 0 eV": 0.49, "−0.3 to 0 eV": 0.084, "0 to 0.3 eV": 0.4, "0 to 1.5 eV": 0.59}, "shares_at_the_fermi_level_percent": {"Te 5p": 71, "Pd 4d": 17, "Si 3p": 3, "Te 5s": 3, "the rest": 6}, "states_at_the_fermi_level_per_eV_per_atom_of_its_element": {"Pd 4d": 0.16, "Si 3p": 0.032, "Te 5s": 0.007, "Te 5p": 0.17}}, "structure": {"cell": {"a": 12.182, "b": 3.923, "c": 6.682, "beta": 100.34}, "sites": [["Pd", "2a", 0, 0, 0], ["Si", "2d", 0, 0.5, 0.5], ["Te", "4i", 0.1279, 0, 0.3733], ["Te", "4i", 0.378, 0, 0.1274]], "relaxed_in": "r²SCAN+rVV10", "starting_structure": "a calculated one from the Alexandria database"}, "ground_state": {"method": "r²SCAN+rVV10", "program": "our DFT code", "energy_above_hull_meV_per_atom": 34, "magnetic_order": "none"}, "notes_on_the_results": {"notes": ["Part of Si 3p lies far down, among the s bands, which pull its lower mark down to −12.1 eV, and can pull its centre too, which comes out at −5.41 eV, so neither is given as a value.", "Within 1.5 eV of the Fermi level the density of states, per eV and atom and averaged over about 0.1 eV, is highest (0.80) at −1.15 eV. Within 1.5 eV of the Fermi level it is lowest (0.079) at −0.20 eV."]}, "run_times": {"this_property": ["Our DFT code, r²SCAN+rVV10 single point with density of states (6 atoms, 600 k-points, 3,240-point k-mesh for the density of states): 40 s on 16 vCPUs (AMD EPYC)."]}}